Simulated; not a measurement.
{"formula": "Ti2WP2", "space_group": "P4/mbm", "property": "Bader charges", "method": {"name": "r²SCAN, with Bader's analysis of the density", "program": "our DFT code", "known_error": "In our tests on over 100 crystals, our DFT code's and VASP's mean charges of an element differed by 0.01 e in the median, and by about 0.3 e at most, in perchlorates, where our DFT code's match a calculation with all the electrons."}, "notes": ["A Bader charge is not an oxidation state: in a salt it's usually smaller, and in an alloy it also counts how the atoms share the space.", "Our own script averages the atoms' charges, and gives any maximum of the density on a bond between two like atoms of a non-metal or metalloid to those atoms.", "Electrons between the atoms, as in an electride, count as an atom's unless the density has a maximum there.", "The values leave out spin–orbit coupling."], "values": {"mean_charges_e": {"Ti": 1.39, "W": 0.08, "P": -1.43}, "mean_basin_volumes_Å3": {"Ti": 9.4, "W": 18.0, "P": 16.8}}, "structure": {"cell": {"a": 6.399, "c": 3.437}, "sites": [["Ti", "4g", 0.1587, 0.6587, 0], ["W", "2b", 0, 0, 0.5], ["P", "4h", 0.3595, 0.8595, 0.5]], "relaxed_in": "r²SCAN", "starting_structure": "a calculated one from the Alexandria database"}, "ground_state": {"method": "r²SCAN", "program": "our DFT code", "energy_above_hull_meV_per_atom": 129, "magnetic_order": "none"}, "run_times": {"this_property": ["Our DFT code, r²SCAN single point with Bader charges (10 atoms, 648 k-points): 54 s on 4 vCPUs (Intel Xeon)."]}}